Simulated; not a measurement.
{"formula": "TlGeI3", "space_group": "Pnma", "property": "Bader charges", "method": {"name": "r²SCAN+rVV10, with Bader's analysis of the density", "program": "our DFT code", "known_error": "In our tests on over 100 crystals, our DFT code's and VASP's mean charges of an element differed by 0.01 e in the median, and by about 0.3 e at most, in perchlorates, where our DFT code's match a calculation with all the electrons."}, "notes": ["Sites are numbered by element in the order of the structure's list, and are given only where an element's atoms differ by 0.05 e or more.", "A Bader charge is not an oxidation state: in a salt it's usually smaller, and in an alloy it also counts how the atoms share the space.", "Our own script averages the atoms' charges, and gives any maximum of the density on a bond between two like atoms of a non-metal or metalloid to those atoms.", "The values leave out spin–orbit coupling.", "The remaining notes are on the crystal's structure and ground state.", "Without spin–orbit coupling, the gap in r²SCAN+rVV10 of a halide of Tl or Pb is typically about 10% too narrow.", "With spin–orbit coupling a gap in r²SCAN+rVV10 is usually too narrow, so it needn't be nearer the real one than the gap without."], "caution": "The crystal's structure or ground state is in some doubt; see the notes after the results.", "values": {"mean_charges_e": {"Tl": 0.63, "Ge": 0.75, "I": -0.46}, "charges_of_unlike_sites_e": {"I1": -0.49, "I2": -0.47, "I3": -0.42}, "mean_basin_volumes_Å3": {"Tl": 32.0, "Ge": 19.4, "I": 42.7}}, "structure": {"cell": {"a": 10.13, "b": 4.364, "c": 16.224}, "sites": [["Tl", "4c", 0.0629, 0.25, 0.172], ["Ge", "4c", 0.3375, 0.25, 0.9406], ["I", "4c", 0.2083, 0.25, 0.7853], ["I", "4c", 0.3364, 0.25, 0.5082], ["I", "4c", 0.4788, 0.25, 0.114]], "relaxed_in": "r²SCAN+rVV10", "starting_structure": "a calculated one from the Materials Project"}, "ground_state": {"method": "r²SCAN+rVV10", "program": "our DFT code", "energy_above_hull_meV_per_atom": 0, "magnetic_order": "none"}, "notes_on_the_results": {"notes": ["The remaining notes are on the crystal's structure and ground state.", "Only estimates put some other structures of this formula higher, so one may still be lower. They rest partly on a stored DFT result in our DFT code's r²SCAN, shifted by a fit to the scale of our DFT code's r²SCAN+rVV10, and partly on a structure that a learned potential relaxed, and DFT didn't.", "The ground state's band edges weren't searched for again with spin–orbit coupling, so its gap with that may be too wide."]}, "run_times": {"this_property": ["Our DFT code, r²SCAN+rVV10 single point with Bader charges (20 atoms, 60 k-points): 26 s on 16 vCPUs (AMD EPYC)."]}}